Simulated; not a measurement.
{"material": "amorphous Si₆₀N₂₁B₁₁H₈ at 2.279 g/cm³", "family": "covalent amorphous films", "design": {"base": "Si", "second": "N", "second_percent": 21, "third": "H", "third_percent": 8, "fourth": "B", "fourth_percent": 11, "packing": 91}, "nominal_atomic_percent": {"B": 11.0, "H": 8.0, "N": 21.0, "Si": 60.0}, "method": "One cell of this glass, which learned potentials quenched from the melt and DFT then relaxed. One cell's values scatter about the glass's. Springs hindered gas molecules from forming while it was hot, and where there is Si they also hinder any O from bonding to C or H. The density is an input. So fast a quench leaves far more dangling bonds than a real film has, and the composition may really crystallise or unmix. VASP then calculated the cells in r²SCAN+rVV10 at one k-point, without spin. A cell counts as relaxed if no force is over 0.15 eV/Å. A learned potential proposes how the ions follow a strain or a field, and directions in which it slides are pinned. That can leave one cell's modulus a fifth too high. The moduli are Voigt's averages, an upper bound. Neighbours are counted within 0.4 Å of the sum of their covalent radii but not across four-membered rings, and their means are over the atoms other than hydrogen. The mean bond length averages each kind of bond's median, and leaves out bonds to hydrogen. The formation energy is from the elements' crystals and molecules, whose runs had their own cutoff and k-meshes, with no correction. The electrons' responses are plain r²SCAN's. The spectrum is of independent electrons on a finer mesh, with the empty bands raised by HSE06's shift. The index is at 633 nm, from ε∞ in a finite field, with that spectrum's dispersion. A defect's absorption can pull a cell's index below √ε∞.", "check_against_measurements": {"summary": "Against measurements on deposited films, at their measured densities, this method's mean error, and its root-mean-square error in a change, were: Young's modulus 15% high and 31% (9 cases, and 4 with no value); index 31% high and 76% (10 cases, and 7 with no value); dielectric constant κ 4% low and 23% (13 cases, and 1 with no value). Over amorphous materials of all sorts, they were 1% high and 2% for 50 bond lengths, and 1% high and 13% for 53 coordination numbers. The index did no better than predicting no change. No formation energy or thermal conductivity was compared.", "properties": {"Young's modulus": {"bar": "missed, with an error in a change of 31%, against a bar of 22% and 143% for predicting no change", "least_change_taken_as_resolved": "37%"}, "dielectric constant κ": {"bar": "missed, with an error in a change of 23%, against a bar of 15% and 40% for predicting no change", "least_change_taken_as_resolved": "27%"}, "mean bond length": {"bar": "missed, with an error in a change of 2.7% among films, against a bar of 2% and 22% for predicting no change", "least_change_taken_as_resolved": "4%"}, "mean coordination number": {"bar": "missed, with an error in a change of 13% (15% among films), against a bar of 10% and 69% for predicting no change", "least_change_taken_as_resolved": "17%"}}, "failed": {"refractive index": "an error in a change of 76%, against a bar of 3.5% and 18% for predicting no change"}}, "caution": "Some of these results are doubtful; see the notes after them.", "atoms_in_the_cell": {"B": 12, "H": 9, "N": 23, "Si": 65}, "density_g_per_cm3": 2.279, "youngs_modulus_gpa": 110.31, "mean_coordination": 3.61, "mean_bond_length_angstrom": 2.058, "formation_energy_ev_per_atom": -0.229, "pressure_gpa": 0.813, "bulk_modulus_gpa": 76.659, "shear_modulus_gpa": 43.768, "failures": [], "structure_from_the_learned_potential": {"cubic_cell_side_angstrom": 11.855, "positions_angstrom": {"B": [[1.959, 6.111, 4.196], [2.732, 10.949, 3.628], [4.041, 8.389, 9.866], [2.35, 7.274, 8.386], [3.582, 10.448, 11.209], [0.014, 8.04, 8.412], [4.445, 5.448, 4.256], [4.139, 9.088, 4.493], [5.394, 10.782, 1.037], [2.941, 8.882, 2.206], [7.365, 4.224, 0.019], [0.885, 6.988, 6.368]], "H": [[8.159, 11.444, 5.628], [2.351, 4.53, 10.021], [7.823, 1.632, 3.422], [5.191, 0.048, 1.417], [2.334, 4.003, 6.628], [3.06, 2.285, 3.552], [3.9, 9.33, 5.639], [5.419, 5.345, 4.95], [10.966, 8.44, 9.094]], "N": [[5.321, 8.379, 4.129], [0.814, 6.643, 4.957], [11.742, 11.274, 1.044], [1.292, 7.999, 9.005], [3.148, 9.413, 10.311], [3.493, 5.496, 0.286], [6.093, 9.853, 1.89], [5.555, 5.592, 10.019], [3.672, 7.335, 8.974], [4.617, 5.444, 2.849], [6.641, 7.111, 2.052], [3.901, 7.857, 1.83], [1.891, 6.017, 2.726], [2.331, 11.776, 2.521], [4.502, 5.136, 7.408], [2.028, 6.555, 7.179], [1.792, 9.283, 1.412], [11.695, 7.763, 7.025], [3.224, 9.601, 3.451], [4.949, 10.347, 11.606], [2.582, 11.431, 11.671], [3.17, 5.696, 4.875], [6.108, 4.671, 0.7]], "Si": [[10.651, 0.73, 1.521], [5.079, 0.342, 5.566], [5.289, 2.613, 5.066], [2.016, 1.446, 8.8], [10.3, 8.775, 6.582], [10.781, 0.783, 6.665], [6.472, 8.025, 7.475], [2.541, 11.174, 7.557], [11.162, 2.636, 0.382], [6.495, 10.185, 8.608], [5.351, 3.575, 7.204], [8.25, 7.4, 1.464], [11.8, 2.439, 8.1], [10.303, 5.433, 10.73], [6.765, 8.397, 5.169], [2.503, 11.829, 5.409], [10.791, 9.463, 4.399], [0.694, 8.555, 0.222], [4.874, 2.328, 10.935], [0.346, 6.295, 11.737], [3.025, 5.303, 6.543], [3.418, 6.18, 1.868], [10.401, 10.766, 7.905], [6.999, 10.813, 4.911], [9.315, 2.44, 5.92], [8.758, 6.922, 9.849], [4.859, 11.678, 7.849], [10.719, 9.886, 0.694], [1.597, 2.695, 0.588], [2.007, 1.659, 2.695], [1.453, 9.344, 10.072], [7.573, 3.777, 8.049], [10.605, 4.172, 2.175], [4.863, 4.725, 11.396], [8.141, 4.683, 3.318], [6.222, 5.428, 2.208], [5.762, 9.123, 10.593], [8.407, 1.98, 9.442], [11.721, 1.375, 3.499], [8.767, 6.509, 4.665], [7.885, 8.508, 11.305], [7.248, 5.113, 10.0], [2.072, 4.788, 11.468], [2.742, 1.215, 11.094], [7.471, 10.681, 2.62], [8.963, 5.29, 6.741], [9.353, 9.257, 2.541], [7.524, 2.706, 4.426], [10.852, 3.281, 4.339], [4.446, 1.988, 8.667], [8.692, 7.424, 7.628], [5.012, 6.326, 8.558], [8.9, 10.599, 11.276], [8.289, 0.384, 1.013], [0.169, 11.551, 5.002], [5.496, 8.301, 2.401], [0.209, 6.034, 2.164], [10.458, 3.09, 10.016], [8.958, 5.2, 0.835], [1.598, 10.996, 1.182], [10.982, 4.108, 6.512], [7.27, 2.203, 11.505], [0.648, 11.197, 8.929], [11.219, 7.177, 4.048], [8.541, 11.421, 9.128]]}}, "structure_relaxed_by_dft": {"cubic_cell_side_angstrom": 11.855, "positions_angstrom": {"B": [[1.951, 6.096, 4.204], [2.781, 11.042, 3.622], [4.039, 8.401, 9.881], [2.351, 7.297, 8.379], [3.586, 10.497, 11.201], [0.015, 8.039, 8.42], [4.432, 5.448, 4.255], [4.212, 9.177, 4.462], [5.373, 10.821, 1.041], [2.96, 8.938, 2.205], [7.349, 4.189, 0.017], [0.875, 6.972, 6.384]], "H": [[8.581, 11.173, 5.491], [2.253, 4.474, 10.039], [7.986, 1.594, 3.322], [5.136, 0.074, 1.446], [2.294, 3.97, 6.642], [2.912, 2.359, 3.676], [3.999, 9.462, 5.608], [5.403, 5.284, 4.946], [10.96, 8.434, 9.108]], "N": [[5.358, 8.394, 4.122], [0.801, 6.607, 4.973], [11.738, 11.301, 1.068], [1.298, 8.036, 8.995], [3.157, 9.445, 10.31], [3.471, 5.488, 0.279], [6.062, 9.871, 1.886], [5.536, 5.591, 10.013], [3.673, 7.351, 8.968], [4.603, 5.445, 2.849], [6.614, 7.11, 2.021], [3.879, 7.874, 1.844], [1.879, 6.025, 2.731], [2.347, 0.002, 2.517], [4.486, 5.098, 7.408], [2.022, 6.546, 7.193], [1.794, 9.322, 1.43], [11.679, 7.741, 7.035], [3.304, 9.702, 3.422], [4.961, 10.414, 11.592], [2.579, 11.466, 11.67], [3.162, 5.678, 4.885], [6.077, 4.645, 0.691]], "Si": [[10.626, 0.755, 1.499], [5.662, 0.283, 5.766], [5.555, 2.428, 5.162], [1.928, 1.522, 8.951], [10.292, 8.791, 6.623], [10.761, 0.831, 6.641], [6.471, 7.998, 7.467], [2.566, 10.966, 7.419], [11.107, 2.652, 0.365], [6.502, 10.149, 8.616], [5.329, 3.526, 7.248], [8.223, 7.396, 1.439], [11.79, 2.52, 8.075], [10.294, 5.481, 10.739], [6.806, 8.306, 5.152], [2.186, 11.728, 5.399], [10.687, 9.394, 4.396], [0.721, 8.589, 0.213], [4.823, 2.333, 10.904], [0.346, 6.328, 11.746], [2.996, 5.275, 6.556], [3.4, 6.194, 1.862], [10.459, 10.812, 7.885], [7.296, 10.671, 4.904], [9.274, 2.495, 6.015], [8.718, 6.946, 9.869], [4.805, 11.592, 7.843], [10.741, 9.894, 0.675], [1.536, 2.747, 0.692], [1.915, 1.702, 2.782], [1.458, 9.39, 10.061], [7.554, 3.814, 8.043], [10.586, 4.173, 2.185], [4.841, 4.722, 11.38], [8.143, 4.701, 3.242], [6.196, 5.432, 2.18], [5.753, 9.151, 10.61], [8.358, 1.979, 9.424], [11.622, 1.361, 3.518], [8.759, 6.476, 4.668], [7.86, 8.534, 11.31], [7.244, 5.113, 10.006], [2.035, 4.779, 11.494], [2.692, 1.295, 11.197], [7.487, 10.653, 2.574], [8.945, 5.318, 6.756], [9.347, 9.223, 2.473], [7.71, 2.679, 4.311], [10.802, 3.29, 4.356], [4.341, 1.901, 8.64], [8.696, 7.442, 7.654], [5.004, 6.319, 8.545], [8.928, 10.587, 11.253], [8.288, 0.365, 0.989], [11.808, 11.449, 4.942], [5.483, 8.314, 2.387], [0.191, 6.033, 2.176], [10.42, 3.13, 9.991], [8.918, 5.197, 0.811], [1.602, 11.044, 1.195], [10.971, 4.155, 6.507], [7.212, 2.168, 11.488], [0.751, 11.258, 8.89], [11.207, 7.146, 4.068], [8.566, 11.412, 9.1]]}}, "notes_on_the_results": {"known_limit": "A later test found that the cells of amorphous Si₆₀N₂₁B₁₁H₈ at 2.279 g/cm³ (a packing of 91) have partly unmixed. On average, Si is 86% of the atoms in a cell's richer half and 41% in the other, where a random mix would give about 68% and 52%. The means over the cells may therefore depend on their size, and needn't be a uniform film's. "}, "run_times": ["melt and quenches on learned NEPs in LAMMPS, and an anneal on PET-MAD-S 1.6, 6 runs (105 to 109 atoms): 5,596 to 5,968 s each on 4 vCPUs (AMD EPYC).", "r²SCAN+rVV10 relaxation in VASP, 6 runs (105 to 109 atoms): 593 to 974 s each on 16 vCPUs (AMD EPYC, Intel Xeon).", "r²SCAN response to a field in VASP, with no result, 3 runs: 46 to 98 s each on 16 vCPUs (AMD EPYC, Intel Xeon).", "r²SCAN+rVV10 elastic constants in VASP, 6 runs (105 to 109 atoms): 882 to 1,234 s each on 16 vCPUs (AMD EPYC, Intel Xeon).", "HSE06 levels in VASP, 4 runs (105 atoms): 97 to 126 s each on 16 vCPUs (AMD EPYC, Intel Xeon).", "r²SCAN optical spectrum in VASP, 4 runs (105 atoms): 364 to 528 s each on 16 vCPUs (AMD EPYC, Intel Xeon).", "r²SCAN response to a field in VASP (105 atoms): 2,086 s on 16 vCPUs (AMD EPYC).", "r²SCAN+rVV10 force constants in VASP (105 atoms): 891 s on 16 vCPUs (AMD EPYC)."]}